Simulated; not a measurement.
{"formula": "RuP3O9", "space_group": "P-1", "property": "surface energy and band edges", "of": {"face": "(0 1 -1)", "termination": "O, with P at 1.55 Å beneath it as cut"}, "method": {"name": "r²SCAN on a slab, with HSE06 for the band edges that are marked so", "program": "our DFT code"}, "notes": ["The cut isn't flat, but goes round some atoms.", "The cut breaks 3.4 P–O (1.59 Å) bonds per nm², for the two new faces together.", "The slab is bare and stoichiometric. A learned potential (PET-OMat) chose its cut and starting positions, from which r²SCAN relaxed it, with its middle held.", "The remaining notes are on the crystal's structure and ground state.", "r²SCAN can choose the wrong magnetic order, or give one to a crystal that really has none."], "caution": "Some of these results are doubtful; see the notes after them.", "values": {"surface_energy_J_per_m2": null, "ionisation_energy_eV": null, "electron_affinity_eV": null}, "structure": {"cell": {"a": 5.049, "b": 7.046, "c": 10.404, "alpha": 98.75, "beta": 92.12, "gamma": 91.81}, "sites": [["Ru", "1a", 0, 0, 0], ["Ru", "1g", 0, 0.5, 0.5], ["P", "2i", 0.2417, 0.3059, 0.2316], ["P", "2i", 0.473, 0.0498, 0.8214], ["P", "2i", 0.4982, 0.3372, 0.642], ["O", "2i", 0.0915, 0.2943, 0.3519], ["O", "2i", 0.0887, 0.2635, 0.1038], ["O", "2i", 0.1837, 0.077, 0.8447], ["O", "2i", 0.2048, 0.363, 0.6274], ["O", "2i", 0.3343, 0.8767, 0.0693], ["O", "2i", 0.339, 0.6623, 0.4744], ["O", "2i", 0.383, 0.5112, 0.2371], ["O", "2i", 0.4608, 0.859, 0.3052], ["O", "2i", 0.4888, 0.1709, 0.2319]], "relaxed_in": "r²SCAN", "starting_structure": "a calculated one from the Materials Project", "slab": {"atoms": 78, "thickness_A": 18.7, "surface_cell": {"a": 5.05, "b": 11.64, "gamma": 87.0}}}, "ground_state": {"method": "r²SCAN", "program": "our DFT code", "energy_above_hull_meV_per_atom": 0, "magnetic_order": "ferrimagnetic"}, "notes_on_the_results": {"notes": ["The slab, or the cell that it's set against, may not have kept the crystal's state of spins and orbitals, since the slab has under a quarter of that cell's gap. So its figures are unreliable, and none is given as a value.", "The remaining notes are on the crystal's structure and ground state.", "Only estimates put some other structures of this formula higher, so one may still be lower. They rest on stored DFT results in VASP's r²SCAN and VASP's r²SCAN+rVV10, shifted by a fit to the scale of our DFT code's r²SCAN. Only the shift depends on structures that a learned potential relaxed.", "Its opposed Ru moments are equal, as in an antiferromagnet, and it counts as ferrimagnetic only because no symmetry relates their sites.", "Without a U, the gap in r²SCAN of a compound with moments on an open d shell can be several times too narrow.", "The ground state leaves out spin–orbit coupling, which is strong on Ru, and can change or remove the moments, and with them the order and any gap."], "on_the_method": {"known_error": "None applies, since it gives no value."}}, "run_times": {"this_property": ["The learned potential PET-OMat, first guess at the structure, which DFT may not use (26 atoms): 13 s on 4 vCPUs (AMD EPYC).", "The learned potential PET-OMat, screening and relaxations of candidate slabs, 4 runs: from 2.0 min (at most 96 atoms, 1 face) to 11 min (at most 96 atoms, 14 faces) on 16 vCPUs (AMD EPYC), summing to 24 min.", "Our DFT code, r²SCAN relaxation in a fixed cell, 12 runs (spin-polarised, cell with vacuum): from 76 s (52 atoms, 10 k-points, 7 steps) to 9.1 min (78 atoms, 32 k-points, 9 steps) on 16 vCPUs (AMD EPYC), summing to 55 min.", "Our DFT code, r²SCAN single point, 22 runs (spin-polarised): from 21 s (26 atoms, 84 k-points) to 15 min (78 atoms, 66 k-points, cell with vacuum) on 16 vCPUs (AMD EPYC), summing to 83 min.", "Our DFT code, r²SCAN single point with band energies, 5 runs (spin-polarised): from 10 s (26 atoms, 24 k-points, bands at 1 k-point) to 4.8 min (104 atoms, 12 k-points, bands at 17 k-points, cell with vacuum) on 16 vCPUs (AMD EPYC), summing to 12 min.", "Our DFT code, HSE06 single point with band energies (26 atoms, 24 k-points, bands at 5 k-points, spin-polarised): 83 s on 16 vCPUs (AMD EPYC).", "Our DFT code, HSE06 single point, 4 runs (spin-polarised, cell with vacuum): from 3.8 min (52 atoms, 8 k-points) to 12 min (78 atoms, 6 k-points) on 16 vCPUs (AMD EPYC), summing to 29 min.", "Together these used 55 vCPU-hours.", "These runs were for 5 cuts of its faces together."]}}